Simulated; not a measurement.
{"material": "amorphous SiO₂/largely crystalline HfO₂ with an oxide layer of 75% Gd and 25% Th", "family": "dipole layers between amorphous silica and largely crystalline hafnia", "design": {"dopant": "Gd", "codopant": "Th", "share": 25}, "added_cations_1e14_per_cm2": {"Gd": 5.44, "Th": 1.81}, "method": "Learned potentials made this structure. NEP89 quenched the two films, and PET-MAD relaxed them, and then, with every mass set to 25 u, melted the middle of the stack at 5000 K, held it at 3200 K for 4.5 ps, cooled it to 1400 K in 9 ps and then to 100 K, and relaxed it. r²SCAN in VASP at 420 eV (PAW, Γ point, dipole correction) then relaxed it for up to 12 steps, towards 0.12 eV/Å. Atoms tagged 0 stayed where the potentials put them, and those tagged 2 moved as one body. A threshold shift is the vacuum step of a blank, which is the same stack with a layer of HfO₂, less this stack's. The learned potential is poor for open 4f shells, so it melted Y in place of Gd, and only the DFT relaxation tells the two apart. There Gd is trivalent, with its 4f electrons held in the core, so their levels are left out of the gap. Our DFT code has no PAW file of Eu, Gd or Yb with 4f in the core, so VASP calculated these cells. The undoped ones are our DFT code's.", "check_against_measurements": "This method missed its check: for six elements, differences between mean shifts were 0.32 V off, where 0.25 was allowed and predicting no change gives 0.44. That supports a large change's direction, and not its size. The other quantities are unchecked. Measured with Gd alone, in other stacks: about −0.35 V from a cap of unknown dose, though +0.11 V without the gate's silicon overlayer (Caraveo-Frescas et al., Applied Physics Letters, 2012). No measured shift was compared for Th.", "limits": "There is no silicon channel, gate metal or fixed charge, and the layer was put at the interface by hand. The potentials have no explicit long-range electrostatics. PET-MAD's energies favour large dipoles more than r²SCAN's do, so it probably exaggerates differences between layers. The slab's free faces can set its gap. The melt's height is fixed by an assumed volume for each oxide, which the added thickness mostly repeats.", "note": "This is one small glass. Its step scatters from glass to glass by 0.6 to 1.2 V, depending on the layer, so only the mean of many is a prediction. A state's shares are of its weight inside VASP's PAW spheres, and another division would give other shares.", "zero_of_the_shifts": "The blank only adds HfO₂ to HfO₂, which should shift nothing, yet its vacuum step lies 0.26 ± 0.05 V from that of the stack with no layer, for an unknown cause. So the zero of these shifts is unsure by about that much, and those from the blank were mostly more negative than the measured ones.", "threshold_shift_of_all_cells_V": {"mean": -0.355, "standard_error": 0.073, "cells": 128, "mean_from_the_stack_with_no_layer": -0.09}, "r2SCAN": {"vacuum_step_hafnia_less_silica_eV": -1.947, "slab_gap_eV": 3.526, "highest_filled_state_shares": {"Si": 0.01, "O": 0.95, "Hf": 0.0, "Gd": 0.03, "Th": 0.01}, "lowest_empty_state_shares": {"Si": 0.0, "O": 0.19, "Hf": 0.77, "Gd": 0.03, "Th": 0.0}, "threshold_shift_V": 0.68, "largest_force_left_eV_per_angstrom": 0.107, "dopants": {"Gd": {"effective_coordination_number": 5.18, "oxygen_bond_angstrom": 2.279, "share_of_its_oxygens_on_Si": 0.48, "share_of_its_oxygens_on_Hf": 0.56}, "Th": {"effective_coordination_number": 6.56, "oxygen_bond_angstrom": 2.368, "share_of_its_oxygens_on_Si": 0.23, "share_of_its_oxygens_on_Hf": 0.77}}, "Si_O_Si_bridges": 42, "oxygens_on_one_Si": 12, "O_O_bonds": 0}, "structure_from_the_learned_potentials": {"cell_angstrom": [10.5, 10.5, 29.0], "elements": "Si O Si O O O O O O Si O O Si O O O Si O O O Si O O O Si O O O O O Si O Si Si Si Si Si Si O O O O O Si Si O O O Si O O Si O Si Si O O Si O Si O O O O Si O O O O O Si O O O O Hf O O O O Hf O O Hf O Hf Hf O O O O O Hf O Hf O Hf O Hf Hf Hf O Hf O Hf O Hf O Hf O O Hf O O Hf O Hf O O O O O O Hf Hf Hf Hf O O O O Hf O O O O O O O O O Hf O O O O O Gd Th O O O O Gd Gd O O O Gd Th O O Gd Gd O", "tags": "110101100111101110000000111110101111000111001001001010011001101110010001122221121222121211112112111212122211222112112211121112211222222211112212111111111111111111111", "positions_angstrom": [[8.041, 5.091, 14.22], [8.194, 0.707, 12.209], [9.562, 9.841, 6.314], [0.473, 6.816, 11.776], [8.583, 8.67, 5.706], [7.659, 5.907, 12.864], [3.339, 1.348, 10.809], [3.155, 3.699, 7.869], [9.185, 4.072, 5.609], [4.138, 7.234, 13.764], [1.486, 0.174, 9.599], [10.146, 9.293, 11.431], [7.878, 8.006, 9.513], [2.905, 9.26, 7.602], [3.806, 9.412, 10.03], [5.443, 3.514, 9.513], [2.408, 9.384, 9.193], [1.441, 1.63, 7.305], [7.373, 2.01, 5.788], [2.531, 6.176, 7.319], [7.741, 3.559, 6.24], [5.068, 5.57, 7.599], [2.299, 7.861, 5.378], [6.284, 1.317, 8.06], [1.749, 1.505, 10.529], [1.403, 2.81, 9.608], [9.41, 7.459, 9.672], [3.693, 3.664, 11.722], [2.201, 3.542, 18.522], [8.574, 0.166, 7.331], [8.58, 9.657, 11.719], [7.752, 3.458, 7.896], [4.212, 0.032, 11.15], [6.71, 2.672, 8.909], [4.55, 4.374, 10.6], [6.89, 1.494, 11.524], [7.122, 0.737, 6.804], [2.515, 6.272, 5.701], [0.587, 4.054, 7.324], [3.932, 10.032, 12.64], [9.14, 3.929, 14.042], [3.666, 5.453, 9.748], [2.121, 0.061, 5.4], [1.067, 1.28, 5.736], [6.494, 6.488, 11.898], [4.037, 5.784, 5.224], [10.129, 0.573, 5.401], [1.465, 8.15, 9.706], [3.575, 5.255, 8.153], [0.416, 9.106, 6.826], [5.583, 5.186, 11.613], [7.108, 8.424, 6.405], [0.608, 6.93, 14.486], [5.492, 5.781, 6.038], [1.964, 9.177, 6.276], [7.865, 9.456, 10.248], [5.765, 0.472, 11.016], [1.657, 3.068, 8.041], [7.347, 8.009, 7.964], [1.314, 6.389, 13.104], [6.922, 7.07, 10.47], [6.373, 9.893, 6.245], [4.266, 8.277, 15.022], [1.485, 4.802, 13.282], [0.155, 7.936, 10.642], [0.985, 2.749, 5.027], [1.237, 5.369, 5.153], [7.522, 2.272, 10.254], [6.233, 7.219, 5.772], [6.572, 4.59, 5.712], [0.334, 4.105, 5.724], [5.542, 7.451, 12.884], [7.981, 9.129, 19.672], [2.326, 8.252, 22.153], [0.563, 3.319, 23.968], [4.075, 7.138, 22.44], [5.821, 5.732, 21.954], [0.456, 1.657, 20.239], [3.868, 1.604, 20.301], [7.579, 0.512, 23.905], [5.823, 1.656, 19.896], [4.071, 3.323, 23.966], [0.57, 0.51, 23.911], [4.069, 1.888, 22.441], [0.937, 8.709, 16.817], [0.575, 7.136, 22.446], [9.345, 5.897, 19.619], [7.567, 3.322, 23.964], [6.354, 8.733, 17.049], [9.453, 0.782, 17.972], [4.174, 0.942, 16.674], [4.795, 7.318, 20.039], [9.318, 4.471, 23.541], [0.197, 4.405, 19.914], [5.602, 5.418, 19.909], [2.314, 0.475, 21.956], [9.225, 0.12, 19.871], [0.687, 6.871, 20.284], [6.01, 0.309, 16.852], [2.317, 4.47, 23.541], [2.16, 0.523, 19.68], [5.819, 3.003, 22.146], [0.081, 0.072, 16.285], [4.068, 5.762, 23.907], [0.565, 1.885, 22.439], [4.081, 8.571, 23.968], [6.314, 8.32, 19.032], [5.814, 10.464, 18.892], [5.82, 4.472, 23.535], [7.575, 8.571, 23.966], [5.826, 8.255, 22.144], [1.342, 8.118, 18.724], [2.468, 6.403, 18.268], [9.318, 5.731, 21.96], [2.126, 5.111, 19.823], [7.993, 8.718, 12.868], [9.328, 9.724, 23.537], [9.329, 8.253, 22.153], [6.031, 3.485, 19.119], [3.258, 2.444, 14.607], [9.09, 9.12, 15.684], [0.58, 8.568, 23.973], [3.929, 4.61, 20.354], [2.959, 2.674, 16.737], [9.977, 7.4, 16.007], [7.57, 1.887, 22.435], [5.828, 9.72, 23.536], [7.469, 6.621, 20.156], [1.598, 1.106, 17.749], [5.822, 0.479, 21.954], [7.566, 5.764, 23.913], [7.575, 7.138, 22.44], [4.072, 0.512, 23.91], [2.316, 2.999, 22.156], [9.324, 0.478, 21.95], [2.311, 5.727, 21.958], [0.48, 9.621, 19.793], [9.95, 6.953, 18.006], [5.872, 6.155, 17.952], [1.126, 3.299, 16.154], [0.569, 5.76, 23.918], [2.326, 9.721, 23.542], [7.761, 1.62, 20.35], [9.317, 3.006, 22.148], [2.888, 9.311, 19.014], [6.349, 2.42, 12.744], [9.649, 1.465, 15.169], [7.007, 8.492, 14.693], [0.842, 2.73, 13.88], [8.287, 6.316, 15.329], [4.295, 5.805, 14.534], [6.324, 0.058, 14.873], [0.958, 1.686, 11.92], [4.052, 6.302, 16.72], [6.723, 4.147, 17.132], [2.755, 7.203, 12.954], [1.484, 0.414, 14.94], [7.022, 2.006, 16.691], [7.702, 1.97, 14.492], [10.455, 2.923, 18.21], [6.762, 4.21, 14.829], [8.658, 4.511, 18.278], [4.664, 3.8, 13.586], [3.546, 0.037, 14.603], [4.349, 4.132, 16.702]]}, "structure_after_r2SCAN": {"cell_angstrom": [10.5, 10.5, 29.0], "elements": "Si O Si O O O O O O Si O O Si O O O Si O O O Si O O O Si O O O O O Si O Si Si Si Si Si Si O O O O O Si Si O O O Si O O Si O Si Si O O Si O Si O O O O Si O O O O O Si O O O O Hf O O O O Hf O O Hf O Hf Hf O O O O O Hf O Hf O Hf O Hf Hf Hf O Hf O Hf O Hf O Hf O O Hf O O Hf O Hf O O O O O O Hf Hf Hf Hf O O O O Hf O O O O O O O O O Hf O O O O O Gd Th O O O O Gd Gd O O O Gd Th O O Gd Gd O", "tags": "110101100111101110000000111110101111000111001001001010011001101110010001122221121222121211112112111212122211222112112211121112211222222211112212111111111111111111111", "positions_angstrom": [[8.269, 4.938, 14.056], [8.362, 0.604, 12.091], [9.562, 9.841, 6.314], [0.606, 6.643, 11.677], [8.583, 8.67, 5.706], [7.804, 5.791, 12.75], [3.502, 1.27, 10.611], [3.155, 3.699, 7.869], [9.185, 4.072, 5.609], [4.319, 7.13, 13.609], [1.558, 0.074, 9.584], [10.324, 9.147, 11.359], [7.995, 7.914, 9.447], [2.905, 9.26, 7.602], [3.905, 9.293, 9.973], [5.47, 3.478, 9.471], [2.482, 9.293, 9.184], [1.441, 1.63, 7.305], [7.373, 2.01, 5.788], [2.531, 6.176, 7.319], [7.741, 3.559, 6.24], [5.068, 5.57, 7.599], [2.299, 7.861, 5.378], [6.284, 1.317, 8.06], [1.884, 1.419, 10.464], [1.452, 2.745, 9.604], [9.524, 7.34, 9.578], [3.792, 3.532, 11.685], [2.472, 3.397, 18.398], [8.574, 0.166, 7.331], [8.77, 9.551, 11.626], [7.752, 3.458, 7.896], [4.359, -0.043, 11.02], [6.738, 2.654, 8.896], [4.588, 4.311, 10.566], [7.027, 1.366, 11.424], [7.122, 0.737, 6.804], [2.515, 6.272, 5.701], [0.587, 4.054, 7.324], [4.087, 10.006, 12.524], [9.37, 3.795, 13.812], [3.681, 5.407, 9.757], [2.121, 0.061, 5.4], [1.067, 1.28, 5.736], [6.627, 6.365, 11.79], [4.037, 5.784, 5.224], [10.129, 0.573, 5.401], [1.586, 8.014, 9.64], [3.575, 5.255, 8.153], [0.416, 9.106, 6.826], [5.665, 5.097, 11.55], [7.108, 8.424, 6.405], [0.842, 6.826, 14.359], [5.492, 5.781, 6.038], [1.964, 9.177, 6.276], [8.036, 9.362, 10.175], [5.929, 0.335, 10.878], [1.657, 3.068, 8.041], [7.347, 8.009, 7.964], [1.515, 6.259, 12.975], [7.058, 6.949, 10.375], [6.373, 9.893, 6.245], [4.43, 8.154, 14.886], [1.737, 4.69, 13.196], [0.277, 7.777, 10.558], [0.985, 2.749, 5.027], [1.237, 5.369, 5.153], [7.608, 2.243, 10.201], [6.233, 7.219, 5.772], [6.572, 4.59, 5.712], [0.334, 4.105, 5.724], [5.714, 7.389, 12.739], [8.265, 8.973, 19.448], [2.591, 8.123, 21.939], [0.828, 3.19, 23.754], [4.34, 7.01, 22.226], [6.086, 5.603, 21.74], [0.723, 1.522, 20.056], [4.139, 1.449, 20.097], [7.844, 0.383, 23.691], [6.088, 1.503, 19.697], [4.336, 3.194, 23.752], [0.835, 0.381, 23.697], [4.334, 1.759, 22.227], [1.152, 8.583, 16.66], [0.84, 7.007, 22.232], [9.608, 5.764, 19.446], [7.832, 3.193, 23.75], [6.521, 8.551, 16.907], [9.71, 0.64, 17.823], [4.426, 0.855, 16.596], [5.029, 7.167, 19.881], [9.583, 4.342, 23.327], [0.466, 4.294, 19.74], [5.86, 5.265, 19.737], [2.579, 0.346, 21.742], [9.49, -0.039, 19.693], [0.941, 6.754, 20.104], [6.219, 0.134, 16.726], [2.582, 4.342, 23.327], [2.42, 0.376, 19.484], [6.084, 2.874, 21.932], [0.263, -0.083, 16.127], [4.333, 5.634, 23.693], [0.83, 1.756, 22.225], [4.347, 8.442, 23.754], [6.564, 8.158, 18.883], [6.07, 10.279, 18.755], [6.085, 4.344, 23.321], [7.84, 8.442, 23.752], [6.091, 8.126, 21.93], [1.585, 7.986, 18.541], [2.7, 6.275, 18.102], [9.583, 5.602, 21.746], [2.385, 4.984, 19.644], [8.184, 8.613, 12.767], [9.593, 9.595, 23.323], [9.594, 8.124, 21.938], [6.288, 3.354, 18.977], [3.411, 2.276, 14.541], [9.289, 8.977, 15.556], [0.845, 8.439, 23.759], [4.186, 4.486, 20.166], [3.215, 2.573, 16.629], [10.208, 7.275, 15.861], [7.836, 1.758, 22.221], [6.093, 9.592, 23.322], [7.729, 6.488, 19.99], [1.846, 0.986, 17.576], [6.088, 0.35, 21.74], [7.831, 5.635, 23.699], [7.84, 7.01, 22.226], [4.337, 0.383, 23.695], [2.581, 2.87, 21.942], [9.589, 0.349, 21.736], [2.577, 5.598, 21.744], [0.751, 9.489, 19.617], [10.214, 6.801, 17.832], [6.158, 6.028, 17.82], [1.376, 3.23, 16.062], [0.834, 5.631, 23.704], [2.592, 9.592, 23.327], [8.02, 1.464, 20.15], [9.582, 2.877, 21.934], [3.138, 9.179, 18.793], [6.468, 2.247, 12.659], [9.871, 1.408, 15.122], [7.177, 8.287, 14.575], [1.044, 2.626, 13.804], [8.563, 6.122, 15.196], [4.54, 5.717, 14.381], [6.525, -0.109, 14.764], [1.157, 1.533, 11.889], [4.328, 6.254, 16.581], [7.003, 4.021, 16.978], [2.944, 7.089, 12.788], [1.616, 0.248, 14.765], [7.235, 1.817, 16.596], [7.898, 1.785, 14.37], [10.713, 2.784, 18.051], [7.014, 4.043, 14.676], [8.923, 4.379, 18.134], [4.83, 3.652, 13.537], [3.696, -0.117, 14.528], [4.601, 4.028, 16.52]]}, "run_times": ["melt and quench of 2 cells with the learned potential PET-MAD, 64 runs (165 atoms): 2,091 to 6,829 s each on 4 vCPUs (AMD EPYC, Intel Xeon).", "r²SCAN relaxation in VASP, 128 runs (165 atoms): 1,042 to 4,880 s each on 16 vCPUs (AMD EPYC, Intel Xeon).", "HSE06 single point in VASP, 4 runs (165 atoms): 1,781 to 2,546 s each on 16 vCPUs (AMD EPYC)."]}